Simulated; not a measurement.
{"formula": "PbEu(OH)2Br2", "space_group": "Cm", "property": "refractive index and optical absorption", "method": {"name": "r²SCAN by independent particles, moved to HSE06's gap, without excitons, local fields, phonons or spin–orbit coupling", "program": "dft", "known_error": "In our test on PbTe, whose gap spin–orbit coupling nearly closes, this method falsely made it a solar cell of 28% efficiency."}, "notes": ["Spin–orbit coupling, which is left out, may change the gap and this spectrum.", "The onsets share the error of HSE06's gap. In our tests on three rock-salt chalcogenides of divalent europium, HSE06's gap was 1 to 1.5 eV narrower than the measured one, and we have no test on its other compounds.", "Coordinates of k are in the reciprocal axes of the conventional cell.", "The remaining notes are on the crystal's structure and ground state.", "r²SCAN can make the volume of a compound of divalent Eu 5% too small.", "r²SCAN puts europium's filled 4f states too high, so the real gap may be much wider than r²SCAN's.", "With spin–orbit coupling a gap in r²SCAN is usually too narrow, so it needn't be nearer the real one than the gap without.", "r²SCAN can choose the wrong magnetic order, or give one to a crystal that really has none."], "caution": "Some of these results are doubtful; see the notes after them.", "values": {"refractive_index_at_long_wavelengths": 2.04, "electronic_permittivity": 4.17, "refractive_index_at_589_nm": 1.89, "refractive_index_at_589_nm_by_polarisation": {"at 15° from a": 1.8, "along b": 1.92, "at 13° from c": 1.99}, "birefringence_at_long_wavelengths": 0.143, "birefringence_at_589_nm": 0.19, "abbe_number": null, "onset_of_direct_absorption_at_1_per_μm_eV": 1.79, "onset_above_band_gap_eV": 0.07, "onset_of_direct_absorption_at_10_per_μm_eV": 1.9, "direct_absorption_at_589_nm_per_μm": 9.6, "efficiency_of_an_ideal_solar_cell_0.5_μm_thick_by_direct_absorption_percent": 25.5}, "structure": {"cell": {"a": 11.528, "b": 4.058, "c": 7.467, "beta": 118.53}, "sites": [["Pb", "2a", 0, 0, 0], ["Eu", "2a", 0.3469, 0, 0.4918], ["O", "2a", 0.3797, 0, 0.8469], ["O", "2a", 0.9731, 0, 0.6672], ["H", "2a", 0.0547, 0, 0.6601], ["H", "2a", 0.3071, 0, 0.8773], ["Br", "2a", 0.6197, 0, 0.4571], ["Br", "2a", 0.7632, 0, 0.1065]], "relaxed_in": "r²SCAN", "starting_structure": "a calculated one from the Open Quantum Materials Database"}, "ground_state": {"method": "r²SCAN", "program": "dft", "energy_above_hull_meV_per_atom": 0, "magnetic_order": "ferromagnetic", "kind_of_order_is_decided_in_this_method": false}, "notes_on_the_results": {"notes": ["Spin–orbit coupling takes much of r²SCAN's gap, so this spectrum, which lacks it, may be far from the real one.", "Every transition is moved up by 1.63 eV, which makes the least direct gap 1.79 eV, as in HSE06. The band gap in HSE06 is 1.72 eV, and without phonons nothing is absorbed between the two.", "The transition across r²SCAN's least direct gap, at a point near k = (0.96, 0, −0.29), is forbidden or nearly so: its Kane energy 2|p|²/m is under 0.01 eV. No transition at that point up to 3.0 eV higher has a mean Kane energy of 1 eV.", "The polarisations' onsets lie close together: their spread, from where one reaches 1 per μm to where all do, is 0.01 eV.", "Up to 9 eV, the mean ε₂, smoothed by 0.1 eV, has 5 peaks, of which the lowest in energy and the most prominent are 2.3 at 2.0 eV, 1.2 at 2.7 eV, 0.59 at 3.3 eV and 5.7 at 7.0 eV.", "Light of 589 nm lies above the direct gap, so the index there is the real part of a complex one, which we haven't tested and which can change fast with the wavelength. The mean index doesn't rise from 656 nm to 486, where it is 2.55 and 2.02, so it has no Abbe number.", "Sunlight (AM1.5G) offers 21.9 mA/cm² above the band gap of 1.72 eV, of which a film 500 nm thick on a mirror, with no reflection at its front, absorbs 19.5 by direct transitions. With only the radiative loss of a perfect absorber with that gap, a film's efficiency would be 25.5%. That is as uncertain as the absorption near the edge.", "The shift exceeds the gap that it corrects, so the strength of the absorption near the edge is uncertain. Where that absorption is strong, the index is uncertain too, even at long wavelengths. In a magnet one shift for all transitions is crude, and those within an ion's own shell, which colour many such crystals, are missing. With Pb, spin–orbit coupling could lower the edge by anything from almost nothing to about 1.2 eV, and no value from this spectrum is corrected for that. If p, d or f levels of Pb form a band edge, spin–orbit coupling mixes them, which can brighten a weak or forbidden transition, though not one that parity forbids. r²SCAN misplaces the f levels of Eu, so the transitions from or to them are unreliable.", "The remaining notes are on the crystal's structure and ground state.", "Going by its formulas, the lowest mixture of competing phases holds more trivalent Eu than the crystal does. r²SCAN binds that ion too weakly, and so puts the crystal too low against that mixture.", "The magnetic order is undecided, since the lowest states are too close to rank with confidence."]}, "run_times": {"this_property": ["HSE06 single point with band energies (8 atoms, 45 k-points, bands at 7 k-points, spin-polarised): 22 s on 16 vCPUs (AMD EPYC).", "r²SCAN single point with independent-particle optics (8 atoms, 288 k-points, 76 bands, k·p interpolation between the k-points, spin-polarised): 33 s on 16 vCPUs (AMD EPYC).", "r²SCAN single point with independent-particle optics (8 atoms, 288 k-points, 1 k-point for the optics, 23 empty bands, spin-polarised): 39 s on 16 vCPUs (Intel Xeon).", "Together these used 25 vCPU-minutes."]}}